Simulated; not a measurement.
{"series": "On fluorinated rutile SnO₂(110), with 9.3 F per nm², one Sn atom takes one C₂H₅ after another", "what_changes": "their number", "about": "These values are gathered from the members' own records, and the series may have further members that aren't given here. A pair of members is compared in the methods that have both. The methods disagree on it if two put it in opposite orders, each by more than any stated margin, and it's otherwise too close to tell if one is within that margin. Signs are counted likewise. A percentage is null where the mean size is within the margin. Agreement between methods doesn't show that they're right.", "quantities": [{"quantity": "the energy to take up the last ligand from its acid, in eV", "methods_and_checks": ["A model of a step in thermal atomic layer etching. Materials and reagents are varied systematically, so this pair needn't be a known or workable etch. Each value is the energy of its equation's right side less the left, so a large positive one is a very unfavourable step. What isn't in square brackets is a gas. Each gas is the one written molecule, though some would condense or form dimers, as those of Al and Ga do strongly. Plane-wave PAW DFT, with no zero-point terms. Learned potentials proposed the structures, r²SCAN+rVV10 converged them, and any other method is a single point on those. RPBE has no dispersion term, so can put a state that dispersion binds, as it does a large adsorbed molecule, far too high. This sort missed our check against the temperatures at which chlorosilanes and TiCl₄ begin to etch fluoride powders, which tests only an order. Over 17 cases, the energy of an atom's whole removal from one flat face in r²SCAN+rVV10 put 28 of 38 like pairs (74%) in the measured order, where the mark was 75% and chance gives 50%. Those cases rest on seven slabs, and no other ligand or sort of surface was tested. With two or more ligands on the atom, one search alone can miss a far lower form. "], "members": [{"member": "1", "note": "[surface] + C₂H₆ → [Sn with 1 C₂H₅] + HF. By a learned potential, the surface with 1 C₂H₅ on its Sn atom and 1 F fewer is metastable by about 0.3 eV. Its own record lists a doubt.", "r²SCAN+rVV10": 0.46, "HSE06-D3(BJ)": 0.28, "rev-vdW-DF2": 0.26, "RPBE": 0.68}, {"member": "2", "note": "[Sn with 1 C₂H₅] + C₂H₆ → [Sn with 2 C₂H₅] + HF. With 2 C₂H₅, 2 of the surface's own O have changed site. That state's energy includes this, on which the methods can differ much. With 2 C₂H₅, the Sn atom has moved 2.8 Å from its site, and is already partly removed. By a learned potential, the surface with 2 C₂H₅ on its Sn atom and 2 F fewer is metastable by about 3.0 eV. Its own record lists a doubt.", "r²SCAN+rVV10": 2.96, "HSE06-D3(BJ)": 2.67, "rev-vdW-DF2": 2.4, "RPBE": 1.91}, {"member": "3", "note": "[Sn with 2 C₂H₅] + C₂H₆ → [Sn with 3 C₂H₅] + HF. With 2 C₂H₅, 2 of the surface's own O have changed site. That state's energy includes this, on which the methods can differ much. With 2 C₂H₅, the Sn atom has moved 2.8 Å from its site, and is already partly removed. With 3 C₂H₅, 2 of the surface's own O have changed site. That state's energy includes this, on which the methods can differ much. With 3 C₂H₅, the Sn atom has moved 5.2 Å from its site, and is already partly removed. By a learned potential, the surface with 2 C₂H₅ on its Sn atom and 2 F fewer is metastable by about 3.0 eV. Its own record lists a doubt.", "r²SCAN+rVV10": 2.02, "HSE06-D3(BJ)": 1.73, "rev-vdW-DF2": 1.72, "RPBE": 1.65, "ωB97M-V": 1.9}, {"member": "4", "note": "[Sn with 3 C₂H₅] + C₂H₆ → [Sn with 4 C₂H₅] + HF. With 3 C₂H₅, 2 of the surface's own O have changed site. That state's energy includes this, on which the methods can differ much. With 3 C₂H₅, the Sn atom has moved 5.2 Å from its site, and is already partly removed. On the surface SnC₈H₂₀ is held as a cation, with a Bader charge of +0.5. With 4 C₂H₅, the Sn atom has moved 6.8 Å from its site, and is already partly removed. By a learned potential, the surface with 3 C₂H₅ on its Sn atom and 3 F fewer is metastable by about 2.2 eV. Its own record lists a doubt.", "r²SCAN+rVV10": 2.35, "HSE06-D3(BJ)": 2.27, "rev-vdW-DF2": 2.0, "RPBE": 2.05, "ωB97M-V": 2.32}], "agreement": {"margin": 0.03, "all methods but RPBE": {"on_each_member's_sign": {"agree": 4, "disagree": 0}, "on_each_pair's_order": {"agree": 6, "disagree": 0}}, "all methods": {"on_each_member's_sign": {"agree": 4, "disagree": 0}, "on_each_pair's_order": {"agree": 5, "disagree": 1}}, "HSE06-D3(BJ) against r²SCAN+rVV10": {"on_each_member's_sign": {"agree": 4, "disagree": 0}, "on_each_pair's_order": {"agree": 6, "disagree": 0}, "mean_difference": -0.21, "mean_absolute_difference_as_percent_of_the_mean_size": 10.8, "mean_absolute_difference_in_changes_between_members_as_percent_of_their_mean_size": 9.5}, "rev-vdW-DF2 against r²SCAN+rVV10": {"on_each_member's_sign": {"agree": 4, "disagree": 0}, "on_each_pair's_order": {"agree": 6, "disagree": 0}, "mean_difference": -0.353, "mean_absolute_difference_as_percent_of_the_mean_size": 18.1, "mean_absolute_difference_in_changes_between_members_as_percent_of_their_mean_size": 14.4}, "ωB97M-V against r²SCAN+rVV10": {"on_each_member's_sign": {"agree": 2, "disagree": 0}, "on_each_pair's_order": {"agree": 1, "disagree": 0}, "mean_difference": -0.075, "mean_absolute_difference_as_percent_of_the_mean_size": 3.4, "mean_absolute_difference_in_changes_between_members_as_percent_of_their_mean_size": 27.3}, "RPBE against r²SCAN+rVV10": {"on_each_member's_sign": {"agree": 4, "disagree": 0}, "on_each_pair's_order": {"agree": 5, "disagree": 1}, "mean_difference": -0.375, "mean_absolute_difference_as_percent_of_the_mean_size": 24.9, "mean_absolute_difference_in_changes_between_members_as_percent_of_their_mean_size": 49.6}}}, {"quantity": "the energy for the atom to leave with its ligands, in eV", "methods_and_checks": ["A model of a step in thermal atomic layer etching. Materials and reagents are varied systematically, so this pair needn't be a known or workable etch. Each value is the energy of its equation's right side less the left, so a large positive one is a very unfavourable step. What isn't in square brackets is a gas. Each gas is the one written molecule, though some would condense or form dimers, as those of Al and Ga do strongly. Plane-wave PAW DFT, with no zero-point terms. Learned potentials proposed the structures, r²SCAN+rVV10 converged them, and any other method is a single point on those. RPBE has no dispersion term, so can put a state that dispersion binds, as it does a large adsorbed molecule, far too high. This sort missed our check against the temperatures at which chlorosilanes and TiCl₄ begin to etch fluoride powders, which tests only an order. Over 17 cases, the energy of an atom's whole removal from one flat face in r²SCAN+rVV10 put 28 of 38 like pairs (74%) in the measured order, where the mark was 75% and chance gives 50%. Those cases rest on seven slabs, and no other ligand or sort of surface was tested. With two or more ligands on the atom, one search alone can miss a far lower form. "], "members": [{"member": "1", "note": "[Sn with 1 C₂H₅] → [vacancy] + SnF₃(C₂H₅). By a learned potential, the surface with 1 C₂H₅ on its Sn atom and 1 F fewer is metastable by about 0.3 eV. Its own record lists a doubt.", "r²SCAN+rVV10": 5.79, "HSE06-D3(BJ)": 5.61, "rev-vdW-DF2": 4.62, "RPBE": 2.27}, {"member": "2", "note": "[Sn with 2 C₂H₅] → [vacancy] + SnF₂(C₂H₅)₂. With 2 C₂H₅, 2 of the surface's own O have changed site. That state's energy includes this, on which the methods can differ much. With 2 C₂H₅, the Sn atom has moved 2.8 Å from its site, and is already partly removed. By a learned potential, the surface with 2 C₂H₅ on its Sn atom and 2 F fewer is metastable by about 3.0 eV. Its own record lists a doubt.", "r²SCAN+rVV10": 3.62, "HSE06-D3(BJ)": 3.61, "rev-vdW-DF2": 2.92, "RPBE": 1.18, "ωB97M-V": 3.7}, {"member": "3", "note": "[Sn with 3 C₂H₅] → [vacancy] + SnF(C₂H₅)₃. With 3 C₂H₅, 2 of the surface's own O have changed site. That state's energy includes this, on which the methods can differ much. With 3 C₂H₅, the Sn atom has moved 5.2 Å from its site, and is already partly removed. By a learned potential, the surface with 3 C₂H₅ on its Sn atom and 3 F fewer is metastable by about 2.2 eV. Its own record lists a doubt.", "r²SCAN+rVV10": 2.75, "HSE06-D3(BJ)": 2.86, "rev-vdW-DF2": 2.27, "RPBE": 0.67, "ωB97M-V": 2.83}, {"member": "4", "note": "[Sn with 4 C₂H₅] → [vacancy] + Sn(C₂H₅)₄. On the surface SnC₈H₂₀ is held as a cation, with a Bader charge of +0.5. With 4 C₂H₅, the Sn atom has moved 6.8 Å from its site, and is already partly removed. By a learned potential, the surface with 4 C₂H₅ on its Sn atom and 4 F fewer is metastable by about 0.3 eV. Its own record lists a doubt.", "r²SCAN+rVV10": 1.65, "HSE06-D3(BJ)": 1.67, "rev-vdW-DF2": 1.44, "RPBE": -0.06, "ωB97M-V": 1.64}], "agreement": {"margin": 0.03, "all methods but RPBE": {"on_each_member's_sign": {"agree": 4, "disagree": 0}, "on_each_pair's_order": {"agree": 6, "disagree": 0}}, "all methods": {"on_each_member's_sign": {"agree": 3, "disagree": 1}, "on_each_pair's_order": {"agree": 6, "disagree": 0}}, "HSE06-D3(BJ) against r²SCAN+rVV10": {"on_each_member's_sign": {"agree": 4, "disagree": 0}, "on_each_pair's_order": {"agree": 6, "disagree": 0}, "mean_difference": -0.015, "mean_absolute_difference_as_percent_of_the_mean_size": 2.3, "mean_absolute_difference_in_changes_between_members_as_percent_of_their_mean_size": 6.8}, "rev-vdW-DF2 against r²SCAN+rVV10": {"on_each_member's_sign": {"agree": 4, "disagree": 0}, "on_each_pair's_order": {"agree": 6, "disagree": 0}, "mean_difference": -0.64, "mean_absolute_difference_as_percent_of_the_mean_size": 18.5, "mean_absolute_difference_in_changes_between_members_as_percent_of_their_mean_size": 23.3}, "ωB97M-V against r²SCAN+rVV10": {"on_each_member's_sign": {"agree": 3, "disagree": 0}, "on_each_pair's_order": {"agree": 3, "disagree": 0}, "mean_difference": 0.05, "mean_absolute_difference_as_percent_of_the_mean_size": 2.1, "mean_absolute_difference_in_changes_between_members_as_percent_of_their_mean_size": 4.6}, "RPBE against r²SCAN+rVV10": {"on_each_member's_sign": {"agree": 3, "disagree": 1}, "on_each_pair's_order": {"agree": 6, "disagree": 0}, "mean_difference": -2.44, "mean_absolute_difference_as_percent_of_the_mean_size": 70.6, "mean_absolute_difference_in_changes_between_members_as_percent_of_their_mean_size": 43.6}}}, {"quantity": "the energy of the whole removal from this site, in eV", "methods_and_checks": ["A model of a step in thermal atomic layer etching. Materials and reagents are varied systematically, so this pair needn't be a known or workable etch. Each value is the energy of its equation's right side less the left, so a large positive one is a very unfavourable step. What isn't in square brackets is a gas. Each gas is the one written molecule, though some would condense or form dimers, as those of Al and Ga do strongly. Plane-wave PAW DFT, with no zero-point terms. Learned potentials proposed the structures, r²SCAN+rVV10 converged them, and any other method is a single point on those. RPBE has no dispersion term, so can put a state that dispersion binds, as it does a large adsorbed molecule, far too high. This sort missed our check against the temperatures at which chlorosilanes and TiCl₄ begin to etch fluoride powders, which tests only an order. Over 17 cases, the energy of an atom's whole removal from one flat face in r²SCAN+rVV10 put 28 of 38 like pairs (74%) in the measured order, where the mark was 75% and chance gives 50%. Those cases rest on seven slabs, and no other ligand or sort of surface was tested. With two or more ligands on the atom, one search alone can miss a far lower form. "], "members": [{"member": "1", "note": "[surface] + C₂H₆ → [vacancy] + SnF₃(C₂H₅) + HF. Its own record lists a doubt.", "r²SCAN+rVV10": 6.26, "HSE06-D3(BJ)": 5.89, "rev-vdW-DF2": 4.88, "RPBE": 2.95, "ωB97M-V": 6.2}, {"member": "2", "note": "[surface] + 2 C₂H₆ → [vacancy] + SnF₂(C₂H₅)₂ + 2 HF. Its own record lists a doubt.", "r²SCAN+rVV10": 7.04, "HSE06-D3(BJ)": 6.55, "rev-vdW-DF2": 5.58, "RPBE": 3.76, "ωB97M-V": 6.91}, {"member": "3", "note": "[surface] + 3 C₂H₆ → [vacancy] + SnF(C₂H₅)₃ + 3 HF. Its own record lists a doubt.", "r²SCAN+rVV10": 8.19, "HSE06-D3(BJ)": 7.53, "rev-vdW-DF2": 6.66, "RPBE": 4.92, "ωB97M-V": 7.95}, {"member": "4", "note": "[surface] + 4 C₂H₆ → [vacancy] + Sn(C₂H₅)₄ + 4 HF. Its own record lists a doubt.", "r²SCAN+rVV10": 9.44, "HSE06-D3(BJ)": 8.62, "rev-vdW-DF2": 7.83, "RPBE": 6.23, "ωB97M-V": 9.08}], "agreement": {"margin": 0.03, "all methods but RPBE": {"on_each_member's_sign": {"agree": 4, "disagree": 0}, "on_each_pair's_order": {"agree": 6, "disagree": 0}}, "all methods": {"on_each_member's_sign": {"agree": 4, "disagree": 0}, "on_each_pair's_order": {"agree": 6, "disagree": 0}}, "HSE06-D3(BJ) against r²SCAN+rVV10": {"on_each_member's_sign": {"agree": 4, "disagree": 0}, "on_each_pair's_order": {"agree": 6, "disagree": 0}, "mean_difference": -0.585, "mean_absolute_difference_as_percent_of_the_mean_size": 7.6, "mean_absolute_difference_in_changes_between_members_as_percent_of_their_mean_size": 14.2}, "rev-vdW-DF2 against r²SCAN+rVV10": {"on_each_member's_sign": {"agree": 4, "disagree": 0}, "on_each_pair's_order": {"agree": 6, "disagree": 0}, "mean_difference": -1.49, "mean_absolute_difference_as_percent_of_the_mean_size": 19.3, "mean_absolute_difference_in_changes_between_members_as_percent_of_their_mean_size": 7.1}, "ωB97M-V against r²SCAN+rVV10": {"on_each_member's_sign": {"agree": 4, "disagree": 0}, "on_each_pair's_order": {"agree": 6, "disagree": 0}, "mean_difference": -0.197, "mean_absolute_difference_as_percent_of_the_mean_size": 2.6, "mean_absolute_difference_in_changes_between_members_as_percent_of_their_mean_size": 9.4}, "RPBE against r²SCAN+rVV10": {"on_each_member's_sign": {"agree": 4, "disagree": 0}, "on_each_pair's_order": {"agree": 6, "disagree": 0}, "mean_difference": -3.27, "mean_absolute_difference_as_percent_of_the_mean_size": 42.3, "mean_absolute_difference_in_changes_between_members_as_percent_of_their_mean_size": 2.9}}}, {"quantity": "the energy to take up the last ligand from another reagent, in eV", "methods_and_checks": ["A model of a step in thermal atomic layer etching. Materials and reagents are varied systematically, so this pair needn't be a known or workable etch. Each value is the energy of its equation's right side less the left, so a large positive one is a very unfavourable step. What isn't in square brackets is a gas. Each gas is the one written molecule, though some would condense or form dimers, as those of Al and Ga do strongly. Plane-wave PAW DFT, with no zero-point terms. Learned potentials proposed the structures, r²SCAN+rVV10 converged them, and any other method is a single point on those. RPBE has no dispersion term, so can put a state that dispersion binds, as it does a large adsorbed molecule, far too high. This sort missed our check against the temperatures at which chlorosilanes and TiCl₄ begin to etch fluoride powders, which tests only an order. Over 17 cases, the energy of an atom's whole removal from one flat face in r²SCAN+rVV10 put 28 of 38 like pairs (74%) in the measured order, where the mark was 75% and chance gives 50%. Those cases rest on seven slabs, and no other ligand or sort of surface was tested. With two or more ligands on the atom, one search alone can miss a far lower form. "], "members": [{"member": "1", "note": "[surface] + Zn(C₂H₅)₂ → [Sn with 1 C₂H₅] + ZnF(C₂H₅). By a learned potential, the surface with 1 C₂H₅ on its Sn atom and 1 F fewer is metastable by about 0.3 eV. Its own record lists a doubt.", "r²SCAN+rVV10": -0.86, "HSE06-D3(BJ)": -0.94, "rev-vdW-DF2": -1.0, "RPBE": -0.61}, {"member": "2", "note": "[Sn with 1 C₂H₅] + Zn(C₂H₅)₂ → [Sn with 2 C₂H₅] + ZnF(C₂H₅). With 2 C₂H₅, 2 of the surface's own O have changed site. That state's energy includes this, on which the methods can differ much. With 2 C₂H₅, the Sn atom has moved 2.8 Å from its site, and is already partly removed. By a learned potential, the surface with 2 C₂H₅ on its Sn atom and 2 F fewer is metastable by about 3.0 eV. Its own record lists a doubt.", "r²SCAN+rVV10": 1.64, "HSE06-D3(BJ)": 1.45, "rev-vdW-DF2": 1.14, "RPBE": 0.63}, {"member": "3", "note": "[Sn with 2 C₂H₅] + Zn(C₂H₅)₂ → [Sn with 3 C₂H₅] + ZnF(C₂H₅). With 2 C₂H₅, 2 of the surface's own O have changed site. That state's energy includes this, on which the methods can differ much. With 2 C₂H₅, the Sn atom has moved 2.8 Å from its site, and is already partly removed. With 3 C₂H₅, 2 of the surface's own O have changed site. That state's energy includes this, on which the methods can differ much. With 3 C₂H₅, the Sn atom has moved 5.2 Å from its site, and is already partly removed. By a learned potential, the surface with 2 C₂H₅ on its Sn atom and 2 F fewer is metastable by about 3.0 eV. Its own record lists a doubt.", "r²SCAN+rVV10": 0.7, "HSE06-D3(BJ)": 0.51, "rev-vdW-DF2": 0.46, "RPBE": 0.37, "ωB97M-V": 0.64}, {"member": "4", "note": "[Sn with 3 C₂H₅] + Zn(C₂H₅)₂ → [Sn with 4 C₂H₅] + ZnF(C₂H₅). With 3 C₂H₅, 2 of the surface's own O have changed site. That state's energy includes this, on which the methods can differ much. With 3 C₂H₅, the Sn atom has moved 5.2 Å from its site, and is already partly removed. On the surface SnC₈H₂₀ is held as a cation, with a Bader charge of +0.5. With 4 C₂H₅, the Sn atom has moved 6.8 Å from its site, and is already partly removed. By a learned potential, the surface with 3 C₂H₅ on its Sn atom and 3 F fewer is metastable by about 2.2 eV. Its own record lists a doubt.", "r²SCAN+rVV10": 1.04, "HSE06-D3(BJ)": 1.06, "rev-vdW-DF2": 0.73, "RPBE": 0.76, "ωB97M-V": 1.06}], "agreement": {"margin": 0.03, "all methods but RPBE": {"on_each_member's_sign": {"agree": 4, "disagree": 0}, "on_each_pair's_order": {"agree": 6, "disagree": 0}}, "all methods": {"on_each_member's_sign": {"agree": 4, "disagree": 0}, "on_each_pair's_order": {"agree": 5, "disagree": 1}}, "HSE06-D3(BJ) against r²SCAN+rVV10": {"on_each_member's_sign": {"agree": 4, "disagree": 0}, "on_each_pair's_order": {"agree": 6, "disagree": 0}, "mean_difference": -0.11, "mean_absolute_difference_as_percent_of_the_mean_size": 11.3, "mean_absolute_difference_in_changes_between_members_as_percent_of_their_mean_size": 9.4}, "rev-vdW-DF2 against r²SCAN+rVV10": {"on_each_member's_sign": {"agree": 4, "disagree": 0}, "on_each_pair's_order": {"agree": 6, "disagree": 0}, "mean_difference": -0.297, "mean_absolute_difference_as_percent_of_the_mean_size": 28.1, "mean_absolute_difference_in_changes_between_members_as_percent_of_their_mean_size": 14.7}, "ωB97M-V against r²SCAN+rVV10": {"on_each_member's_sign": {"agree": 2, "disagree": 0}, "on_each_pair's_order": {"agree": 1, "disagree": 0}, "mean_difference": -0.02, "mean_absolute_difference_as_percent_of_the_mean_size": 4.6, "mean_absolute_difference_in_changes_between_members_as_percent_of_their_mean_size": 23.5}, "RPBE against r²SCAN+rVV10": {"on_each_member's_sign": {"agree": 4, "disagree": 0}, "on_each_pair's_order": {"agree": 5, "disagree": 1}, "mean_difference": -0.342, "mean_absolute_difference_as_percent_of_the_mean_size": 44.1, "mean_absolute_difference_in_changes_between_members_as_percent_of_their_mean_size": 48.9}}}, {"quantity": "the energy of the whole removal from this site by that reagent, in eV", "methods_and_checks": ["A model of a step in thermal atomic layer etching. Materials and reagents are varied systematically, so this pair needn't be a known or workable etch. Each value is the energy of its equation's right side less the left, so a large positive one is a very unfavourable step. What isn't in square brackets is a gas. Each gas is the one written molecule, though some would condense or form dimers, as those of Al and Ga do strongly. Plane-wave PAW DFT, with no zero-point terms. Learned potentials proposed the structures, r²SCAN+rVV10 converged them, and any other method is a single point on those. RPBE has no dispersion term, so can put a state that dispersion binds, as it does a large adsorbed molecule, far too high. This sort missed our check against the temperatures at which chlorosilanes and TiCl₄ begin to etch fluoride powders, which tests only an order. Over 17 cases, the energy of an atom's whole removal from one flat face in r²SCAN+rVV10 put 28 of 38 like pairs (74%) in the measured order, where the mark was 75% and chance gives 50%. Those cases rest on seven slabs, and no other ligand or sort of surface was tested. With two or more ligands on the atom, one search alone can miss a far lower form. "], "members": [{"member": "1", "note": "[surface] + Zn(C₂H₅)₂ → [vacancy] + SnF₃(C₂H₅) + ZnF(C₂H₅). Its own record lists a doubt.", "r²SCAN+rVV10": 4.94, "HSE06-D3(BJ)": 4.67, "rev-vdW-DF2": 3.61, "RPBE": 1.67, "ωB97M-V": 4.94}, {"member": "2", "note": "[surface] + 2 Zn(C₂H₅)₂ → [vacancy] + SnF₂(C₂H₅)₂ + 2 ZnF(C₂H₅). Its own record lists a doubt.", "r²SCAN+rVV10": 4.4, "HSE06-D3(BJ)": 4.12, "rev-vdW-DF2": 3.05, "RPBE": 1.2, "ωB97M-V": 4.39}, {"member": "3", "note": "[surface] + 3 Zn(C₂H₅)₂ → [vacancy] + SnF(C₂H₅)₃ + 3 ZnF(C₂H₅). Its own record lists a doubt.", "r²SCAN+rVV10": 4.23, "HSE06-D3(BJ)": 3.88, "rev-vdW-DF2": 2.86, "RPBE": 1.07, "ωB97M-V": 4.16}, {"member": "4", "note": "[surface] + 4 Zn(C₂H₅)₂ → [vacancy] + Sn(C₂H₅)₄ + 4 ZnF(C₂H₅). Its own record lists a doubt.", "r²SCAN+rVV10": 4.17, "HSE06-D3(BJ)": 3.75, "rev-vdW-DF2": 2.76, "RPBE": 1.1, "ωB97M-V": 4.03}], "agreement": {"margin": 0.03, "all methods but RPBE": {"on_each_member's_sign": {"agree": 4, "disagree": 0}, "on_each_pair's_order": {"agree": 6, "disagree": 0}}, "all methods": {"on_each_member's_sign": {"agree": 4, "disagree": 0}, "on_each_pair's_order": {"agree": 5, "disagree": 0, "too_close_to_tell": 1}}, "HSE06-D3(BJ) against r²SCAN+rVV10": {"on_each_member's_sign": {"agree": 4, "disagree": 0}, "on_each_pair's_order": {"agree": 6, "disagree": 0}, "mean_difference": -0.33, "mean_absolute_difference_as_percent_of_the_mean_size": 7.4, "mean_absolute_difference_in_changes_between_members_as_percent_of_their_mean_size": 21.0}, "rev-vdW-DF2 against r²SCAN+rVV10": {"on_each_member's_sign": {"agree": 4, "disagree": 0}, "on_each_pair's_order": {"agree": 6, "disagree": 0}, "mean_difference": -1.37, "mean_absolute_difference_as_percent_of_the_mean_size": 30.8, "mean_absolute_difference_in_changes_between_members_as_percent_of_their_mean_size": 10.5}, "ωB97M-V against r²SCAN+rVV10": {"on_each_member's_sign": {"agree": 4, "disagree": 0}, "on_each_pair's_order": {"agree": 6, "disagree": 0}, "mean_difference": -0.055, "mean_absolute_difference_as_percent_of_the_mean_size": 1.2, "mean_absolute_difference_in_changes_between_members_as_percent_of_their_mean_size": 19.4}, "RPBE against r²SCAN+rVV10": {"on_each_member's_sign": {"agree": 4, "disagree": 0}, "on_each_pair's_order": {"agree": 5, "disagree": 0, "too_close_to_tell": 1}, "mean_difference": -3.18, "mean_absolute_difference_as_percent_of_the_mean_size": 71.6, "mean_absolute_difference_in_changes_between_members_as_percent_of_their_mean_size": 25.8}}}]}